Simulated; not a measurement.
{"formula": "Sr2Ta2O7", "space_group": "Cmc2_1", "property": "Seebeck coefficient against doping and temperature", "of": {"carriers": "holes"}, "method": {"name": "Boltzmann equation at a constant relaxation time, on HSE06's bands with spin–orbit coupling, as our own script fitted them to its levels and r²SCAN's", "program": "The DFT code and BoltzTraP2 26.3.1", "known_error": "In our only tests with gaps over 1 eV in r²SCAN, on three oxides and TiCoSb, whose gaps reach 2.2 eV, it fell short of all 14 measured coefficients, typically by a third. Our checks add no k-points between the lines that a note describes, so a value can occasionally be off by several times what they show, above all where many bands cross near an edge, as in a supercell."}, "notes": ["Each mass is that of one parabolic band with as many holes and the same conductivity or Seebeck coefficient.", "The values without an axis are for grains of all orientations side by side.", "While one sign of carrier conducts, the coefficient depends on how the relaxation time changes with energy, and not on its length. The second set of values has scattering in proportion to the density of states, which in doped crystals missed measurements by more, nearly always falling short, and sometimes had the wrong sign.", "Doping only moves the Fermi level in the static crystal's bands, which is crude at 10²¹ per cm³. Phonon drag and polarons are left out, and whether the crystal can be so doped or so heated isn't calculated.", "The remaining notes are on the crystal's structure and ground state.", "In a wide-gap oxide of Ti, V, Nb, Ta, Mo or W, the gap in r²SCAN is typically 0 to 15% below the measured edge of absorption, by our tests."], "caution": "Some of these results are doubtful; see the notes after them.", "values": {"net_doping_per_cm3": [1e+18, 1e+19, 1e+20, 1e+21], "seebeck_coefficient_microvolt_per_K": {"300 K": [682, 484, 290, 120], "600 K": [772, 574, 377, 188], "900 K": [819, 620, 422, 228]}, "seebeck_coefficient_with_scattering_by_density_of_states_microvolt_per_K": {"300 K": [611, 414, 224, 85], "600 K": [722, 524, 329, 151], "900 K": [778, 580, 383, 194]}, "seebeck_coefficient_by_axis_microvolt_per_K": {"a": {"300 K": [833, 635, 440, 231], "600 K": [873, 674, 475, 265], "900 K": [887, 689, 490, 286]}, "b": {"300 K": [648, 450, 254, 63], "600 K": [720, 522, 324, 134], "900 K": [772, 574, 376, 187]}, "c": {"300 K": [686, 488, 293, 120], "600 K": [764, 566, 368, 175], "900 K": [803, 604, 406, 210]}}, "conductivity_over_relaxation_time_1e18_per_ohm_m_s": {"300 K": [0.012, 0.12, 1.2, 10], "600 K": [0.0096, 0.096, 0.95, 8.9], "900 K": [0.0084, 0.084, 0.84, 8.0]}, "conductivity_over_relaxation_time_by_axis_1e18_per_ohm_m_s": {"a": {"300 K": [0.0022, 0.022, 0.23, 3.9], "600 K": [0.005, 0.05, 0.51, 6.0], "900 K": [0.0064, 0.064, 0.65, 7.0]}, "b": {"300 K": [0.012, 0.12, 1.2, 7.4], "600 K": [0.0068, 0.067, 0.65, 5.0], "900 K": [0.0047, 0.047, 0.46, 3.9]}, "c": {"300 K": [0.022, 0.22, 2.1, 19], "600 K": [0.017, 0.17, 1.7, 16], "900 K": [0.014, 0.14, 1.4, 13]}}, "fermi_level_below_the_valence_band_top_eV": {"300 K": [-0.14, -0.08, -0.02, 0.07], "600 K": [-0.34, -0.22, -0.1, 0.04], "900 K": [-0.56, -0.38, -0.2, -0.01]}, "conductivity_mass_in_electron_masses": {"300 K": [2.3, 2.3, 2.4, 2.8], "600 K": [2.9, 2.9, 3.0, 3.2], "900 K": [3.3, 3.3, 3.4, 3.5]}, "seebeck_mass_in_electron_masses": {"300 K": [4.3, 4.3, 4.4, 4.5], "600 K": [4.3, 4.3, 4.3, 4.3], "900 K": [4.1, 4.1, 4.1, 4.1]}, "highest_power_factor_over_relaxation_time_1e10_W_per_m_K2_s": {"300 K": 15, "600 K": 31, "900 K": 42}, "doping_at_that_power_factor_per_cm3": {"300 K": 6e+20, "600 K": 1e+21, "900 K": 1e+21}, "seebeck_coefficient_at_that_power_factor_microvolt_per_K": {"300 K": 153, "600 K": 188, "900 K": 228}, "gap_of_these_bands_eV": 4.45}, "structure": {"cell": {"a": 3.959, "b": 27.291, "c": 5.7}, "sites": [["Sr", "4a", 0, 0.0533, 0], ["Sr", "4a", 0, 0.2133, 0.4835], ["Ta", "4a", 0, 0.3402, 0.4918], ["Ta", "4a", 0, 0.4449, 0.9975], ["O", "4a", 0, 0.0471, 0.501], ["O", "4a", 0, 0.1494, 0.9979], ["O", "4a", 0, 0.292, 0.7231], ["O", "4a", 0, 0.2954, 0.2468], ["O", "4a", 0, 0.3985, 0.7515], ["O", "4a", 0, 0.403, 0.267], ["O", "4a", 0, 0.4978, 0.7411]], "relaxed_in": "r²SCAN", "starting_structure": "a calculated one from the Materials Project"}, "ground_state": {"method": "r²SCAN", "program": "dft", "energy_above_hull_meV_per_atom": 0, "magnetic_order": "none"}, "notes_on_the_results": {"notes": ["The bands are r²SCAN's, corrected by a fit to HSE06's own levels at 48 k-points. Near the edges the fit misses a point that is left out of it by about 10 meV, on average.", "The bands have a gap of 4.45 eV, against a gap of 3.46 eV in r²SCAN with spin–orbit coupling.", "The sums count the calculated bands' states within 1.2 eV of the band edges, with BoltzTraP2's limit on the Fermi function's argument (fd._FD_XMAX) set to 60. For the second set, our script finds the mean squared velocity at each energy in bins of 0.005 meV, on up to eight randomly shifted k-meshes.", "BoltzTraP2 interpolated the bands from 598 k-points that symmetry leaves distinct, and misses further points near the edges by about 1 meV. The crystal's lattice planes lie up to 13.6 Å apart, so each k-point near a band edge was put on a line of 16 across the zone, at right angles to those planes. As a check, the sums were repeated with lines of half as many, and with a Fourier series that is smoother from one line to the next, each time with other random shifts. That changes the given tables of Seebeck coefficients and conductivities by 1% or less, with a coefficient's size taken as at least 86 μV/K and at most 500.", "The highest power factor is sought among the dopings of 10¹⁷ to 10²¹ per cm³ that give the coefficient the carriers' own sign, and leave the Fermi level within 0.5 eV of the gap. At 600 and 900 K it is still rising at one of those limits."]}, "run_times": {"this_property": ["r²SCAN+SOC single point with band energies, 13 runs (22 atoms, 40 k-points): from 67 s (bands at 19 k-points) to 12 min (bands at 78 k-points) on 16 vCPUs, summing to 54 min.", "Gaussian-process model of a hybrid's correction to the bands, 4 runs: 1 to 2 s each on 4 vCPUs (AMD EPYC), summing to 7 s.", "HSE06+SOC single point with band energies, 4 runs (22 atoms, 15 k-points, light settings): from 9.6 min (bands at 9 k-points) to 16 min (bands at 12 k-points) on 32 vCPUs (AMD EPYC), summing to 47 min.", "BoltzTraP2, band interpolation and Boltzmann transport, 3 runs (22 atoms, 36 bands): from 51 s (330 irreducible k-points) to 64 s (598 irreducible k-points) on 4 vCPUs (AMD EPYC), summing to 2.9 min.", "Together these used 40 vCPU-hours."]}}